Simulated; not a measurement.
{"formula": "CdTe", "space_group": "P6_422", "property": "infrared spectrum", "method": {"name": "r²SCAN+rVV10, from the harmonic vibrations at Γ and the Born charges, with the response to a field in r²SCAN", "program": "dft", "known_error": "In our tests of r²SCAN on 200 measured infrared and Raman lines of 41 crystals, half of the frequencies were within 1.6% and nine in ten within 7%, soft ones worst, but no intensity was compared with a measurement."}, "notes": ["The lines are at their harmonic, transverse frequencies. Stability away from Γ wasn't calculated. Intensities are areas, averaged over directions and for a mole of the formula as it's written. A relative one has the largest as 100, and is null where symmetry forbids the line. Brackets give the direction of the field that is absorbed. Only the main shares of the kinetic energy are given. A line with no motion named may still stretch bonds.", "The values leave out spin–orbit coupling.", "The remaining notes are on the crystal's structure and ground state.", "A real form can lie above another if it is made at high pressure or temperature. DFT can also misrank two forms, as r²SCAN puts rutile above anatase, and hcp Co above bcc.", "Without spin–orbit coupling, a narrow gap in r²SCAN+rVV10 of a compound of Sb, Te, Hg or Tl can be too wide as well as too narrow."], "caution": "Some of these results are doubtful; see the notes after them.", "structure": {"cell": {"a": 4.526, "c": 10.426}, "sites": [["Cd", "3c", 0.5, 0, 0], ["Te", "3d", 0.5, 0, 0.5]], "relaxed_in": "r²SCAN+rVV10", "starting_structure": "a calculated one from the Materials Project"}, "values": {"infrared_active_lines": 4, "strongest_line_cm-1": 141, "its_intensity_km_per_mol": 176, "total_intensity_km_per_mol": 324, "highest_polar_longitudinal_frequency_cm-1": 168, "lines": [{"frequency_cm-1": 10, "symmetry": "B1", "relative_intensity": null, "raman_active": false, "kinetic_energy": "Cd 78%, Te 22%"}, {"frequency_cm-1": 32, "symmetry": "E1 (⊥ c)", "relative_intensity": 7, "raman_active": true, "kinetic_energy": "Cd 64%, Te 36%"}, {"frequency_cm-1": 35, "symmetry": "B2", "relative_intensity": null, "raman_active": false, "kinetic_energy": "Cd 56%, Te 44%"}, {"frequency_cm-1": 92, "symmetry": "B1", "relative_intensity": null, "raman_active": false, "kinetic_energy": "Te 78%, Cd 22%"}, {"frequency_cm-1": 101, "symmetry": "E2", "relative_intensity": null, "raman_active": true, "kinetic_energy": "Te 51%, Cd 49%"}, {"frequency_cm-1": 115, "symmetry": "E1 (⊥ c)", "relative_intensity": 7, "raman_active": true, "kinetic_energy": "Te 75%, Cd 25%"}, {"frequency_cm-1": 132, "symmetry": "A2 (∥ c)", "relative_intensity": 70, "raman_active": false, "kinetic_energy": "Cd 53%, Te 47%", "motion": "stretches Cd–Te"}, {"frequency_cm-1": 141, "symmetry": "E1 (⊥ c)", "relative_intensity": 100, "raman_active": true, "kinetic_energy": "Cd 64%, Te 36%", "motion": "stretches Cd–Te"}, {"frequency_cm-1": 152, "symmetry": "E2", "relative_intensity": null, "raman_active": true, "kinetic_energy": "Cd 51%, Te 49%", "motion": "stretches Cd–Te"}, {"frequency_cm-1": 167, "symmetry": "B2", "relative_intensity": null, "raman_active": false, "kinetic_energy": "Te 56%, Cd 44%", "motion": "stretches Cd–Te"}]}, "measured": ["Measured on CdTe (F-43m): zone-centre LO phonon 21.1 meV, or 170 cm⁻¹ (bulk).", "Measured on CdTe (phase not stated): zone-centre LO phonon 169 cm⁻¹ (1.8 K, from spacing of oscillatory peaks, n-type, luminescence excitation spectra)."], "ground_state": {"method": "r²SCAN+rVV10", "program": "dft", "energy_above_hull_meV_per_atom": 72, "magnetic_order": "none"}, "notes_on_the_results": {"notes": ["By symmetry, the optical modes are 2E2, seen in Raman spectra alone; A2, seen in infrared spectra alone; 3E1, seen in both Raman and infrared spectra; and 2B1 + 2B2, seen in neither.", "The Born charges, as means over directions and each element's atoms, are 2.51 for Cd and −2.51 for Te.", "The lowest vibration at Γ, at 10 cm⁻¹, is too near zero to tell whether the crystal would distort.", "The remaining notes are on the crystal's structure and ground state.", "The crystal's relaxation began in space group P3_121 with 6 atoms in the primitive cell, and ended within 0.03 Å of the higher symmetry of space group P6_422.", "The crystal lies 72 meV per atom above another structure of this formula, a measured one (COD 9008840) in space group F-43m."]}, "run_times": {"this_property": ["r²SCAN+rVV10 finite-difference Γ-point phonons with their ground state (6 atoms, 243 k-points): 82 s on 16 vCPUs (AMD EPYC).", "r²SCAN DFPT permittivity and Born charges with their ground state (6 atoms, 243 k-points, 1,176-point k-mesh for the field's response in a reduced basis): 2.5 min on 16 vCPUs (AMD EPYC).", "Together these used 63 vCPU-minutes."]}}